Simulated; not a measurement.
{"material": "amorphous SiO₂/largely crystalline HfO₂ with an oxide layer of 50% Nb and 50% Zr", "family": "dipole layers between amorphous silica and largely crystalline hafnia", "design": {"dopant": "Nb", "codopant": "Zr", "share": 50}, "added_cations_1e14_per_cm2": {"Nb": 3.63, "Zr": 3.63}, "method": "Learned potentials made this structure. NEP89 quenched the two films, and PET-MAD relaxed them, and then, with every mass set to 25 u, melted the middle of the stack at 5000 K, held it at 3200 K for 4.5 ps, cooled it to 1400 K in 9 ps and then to 100 K, and relaxed it. r²SCAN at 500 eV (PAW, Γ point, dipole correction) then relaxed it for up to 12 steps, towards 0.12 eV/Å. Atoms tagged 0 stayed where the potentials put them, and those tagged 2 moved as one body. The undoped stacks' and crystalline oxides' values were calculated beforehand in the DFT code, with the same PAW files. A threshold shift is the vacuum step of a blank, which is the same stack with a layer of HfO₂, less this stack's.", "check_against_measurements": "This method missed its check: for six elements, differences between mean shifts were 0.32 V off, where 0.25 was allowed and predicting no change gives 0.44. That supports a large change's direction, and not its size. The other quantities are unchecked. No measured shift was compared for Nb. No measured shift was compared for Zr.", "limits": "There is no silicon channel, gate metal or fixed charge, and the layer was put at the interface by hand. The potentials have no explicit long-range electrostatics. PET-MAD's energies favour large dipoles more than r²SCAN's do, so it probably exaggerates differences between layers. The slab's free faces can set its gap. The melt's height is fixed by an assumed volume for each oxide, which the added thickness mostly repeats.", "note": "This is one small glass. Its step scatters from glass to glass by 0.6 to 1.2 V, depending on the layer, so only the mean of many is a prediction. A state's shares are as the DFT code divides it among the atoms, and another division would give other shares.", "zero_of_the_shifts": "The blank only adds HfO₂ to HfO₂, which should shift nothing, yet its vacuum step lies 0.26 ± 0.05 V from that of the stack with no layer, for an unknown cause. So the zero of these shifts is unsure by about that much, and those from the blank were mostly more negative than the measured ones. This layer's mean shift is negative from the blank and positive from the stack with no layer, so the calculation doesn't show which way it moves a threshold.", "threshold_shift_of_all_cells_V": {"mean": -0.132, "standard_error": 0.067, "cells": 126, "mean_from_the_stack_with_no_layer": 0.133}, "r2SCAN": {"vacuum_step_hafnia_less_silica_eV": -1.335, "slab_gap_eV": 3.031, "highest_filled_state_shares": {"O": 0.95, "Si": 0.0, "Hf": 0.05, "Nb": 0.0, "Zr": 0.0}, "lowest_empty_state_shares": {"O": 0.31, "Si": 0.0, "Hf": 0.04, "Nb": 0.65, "Zr": 0.0}, "threshold_shift_V": 0.105, "largest_force_left_eV_per_angstrom": 0.098, "dopants": {"Nb": {"effective_coordination_number": 4.62, "oxygen_bond_angstrom": 1.913, "share_of_its_oxygens_on_Si": 0.24, "share_of_its_oxygens_on_Hf": 0.59}, "Zr": {"effective_coordination_number": 5.0, "oxygen_bond_angstrom": 2.052, "share_of_its_oxygens_on_Si": 0.22, "share_of_its_oxygens_on_Hf": 0.67}}, "Si_O_Si_bridges": 44, "oxygens_on_one_Si": 8, "O_O_bonds": 0}, "structure_from_the_learned_potentials": {"cell_angstrom": [10.5, 10.5, 30.0], "elements": "O Si O O Si Si O O O O O Si O Si O Si O O Si O O O O Si Si O Si O Si O Si O O O Si Si O O Si O O O Si O Si O Si Si Si O O O Si Si O O O Si O O O O O O O Si O O O O O O O O O Hf Hf O O O O O O O O Hf O O O O O O O Hf O O O O O O Hf Hf O O O O Hf O Hf Hf O O O Hf Hf O O O O Hf O O O Hf O Hf O O O Hf Hf Hf O Hf O Hf O Hf Hf Hf Hf O O Hf Nb O O Zr Zr O Nb O O Nb Nb O Zr O O O Zr O O O O O O O O O", "tags": "10000011001001100010110110111100101010111001000100110000111000100000101021221112222212211222121221111221111112211112122111212222222222111122111111111111111111111111111111", "positions_angstrom": [[9.944, 8.983, 11.98], [5.124, 1.172, 6.495], [5.323, 3.706, 8.833], [8.865, 1.651, 6.197], [7.66, 2.62, 6.716], [10.136, 1.412, 7.168], [8.172, 9.861, 9.92], [1.286, 9.474, 10.233], [8.237, 4.099, 6.464], [4.528, 6.225, 8.839], [5.833, 9.84, 14.239], [8.641, 9.618, 8.324], [7.549, 8.554, 5.473], [2.786, 10.457, 12.511], [3.268, 3.163, 12.518], [0.167, 6.698, 8.859], [8.772, 8.165, 7.622], [3.753, 8.69, 9.3], [2.756, 9.916, 9.68], [9.89, 0.076, 8.046], [9.728, 3.761, 10.687], [7.763, 0.5, 12.488], [0.75, 8.021, 8.062], [9.393, 7.474, 11.665], [6.74, 0.672, 13.776], [2.434, 0.303, 8.358], [6.316, 8.03, 11.554], [7.819, 7.612, 11.913], [2.429, 3.714, 11.278], [3.386, 4.466, 10.253], [5.025, 7.752, 8.883], [9.002, 6.321, 5.654], [6.409, 1.52, 10.424], [10.246, 2.674, 8.196], [0.271, 10.213, 11.274], [6.013, 2.256, 9.029], [1.19, 0.276, 12.487], [3.163, 4.462, 7.435], [0.003, 2.527, 9.897], [1.35, 4.789, 11.857], [6.014, 9.62, 11.423], [3.552, 1.296, 6.114], [1.809, 5.321, 7.133], [0.409, 5.093, 15.494], [9.44, 5.14, 6.682], [1.423, 5.681, 8.686], [2.34, 0.419, 6.748], [10.264, 4.566, 12.031], [8.935, 7.883, 6.014], [7.305, 10.165, 7.6], [3.379, 0.183, 11.001], [9.998, 3.539, 13.289], [4.047, 4.688, 8.827], [1.264, 8.144, 6.513], [5.156, 1.198, 8.132], [0.493, 4.634, 6.412], [6.152, 7.595, 10.012], [7.162, 0.18, 10.98], [10.093, 1.056, 10.568], [9.471, 5.82, 8.16], [0.996, 1.225, 6.343], [10.416, 8.448, 5.61], [9.691, 6.044, 12.422], [2.024, 6.709, 6.267], [6.22, 2.295, 6.004], [6.49, 9.203, 6.552], [7.465, 2.416, 8.32], [5.609, 8.139, 7.407], [10.035, 7.179, 10.219], [2.268, 9.375, 6.226], [1.571, 2.673, 10.321], [5.518, 10.246, 5.817], [4.443, 5.052, 24.477], [4.595, 1.381, 15.936], [6.927, 10.301, 22.71], [8.402, 3.301, 24.096], [9.22, 7.015, 20.409], [0.021, 6.595, 18.656], [2.208, 5.648, 17.345], [1.677, 3.298, 22.711], [4.445, 8.55, 24.474], [6.924, 3.302, 22.714], [9.649, 3.31, 22.509], [4.445, 1.551, 24.474], [0.342, 10.376, 18.922], [5.812, 5.052, 23.004], [4.402, 10.303, 22.517], [5.635, 5.085, 20.826], [9.625, 2.386, 16.126], [1.677, 6.798, 22.713], [2.003, 1.546, 24.524], [9.697, 1.553, 24.463], [7.747, 6.938, 18.669], [0.564, 5.048, 22.996], [3.033, 9.576, 19.297], [7.257, 8.552, 24.525], [2.002, 5.046, 24.526], [8.264, 1.646, 20.687], [0.3, 5.078, 20.879], [3.143, 1.447, 20.48], [1.594, 1.703, 19.182], [0.567, 8.547, 22.994], [4.398, 6.803, 22.518], [4.43, 4.243, 15.473], [8.323, 8.762, 20.464], [2.808, 3.38, 18.916], [1.699, 5.021, 19.376], [0.304, 1.601, 20.863], [4.489, 5.839, 16.523], [0.567, 1.547, 22.993], [7.258, 1.55, 24.524], [5.583, 0.174, 18.482], [3.452, 6.776, 14.935], [9.39, 10.442, 20.354], [4.204, 3.25, 20.391], [2.003, 8.549, 24.524], [0.244, 10.388, 15.631], [6.926, 6.801, 22.714], [1.68, 10.298, 22.708], [1.406, 8.631, 19.018], [5.644, 1.551, 20.84], [5.551, 3.3, 18.871], [9.696, 5.053, 24.47], [9.423, 3.433, 20.377], [9.697, 8.55, 24.465], [8.403, 6.799, 24.098], [4.397, 3.306, 22.519], [9.65, 6.802, 22.509], [7.255, 5.051, 24.527], [3.148, 3.297, 24.103], [8.403, 10.299, 24.094], [5.814, 1.55, 23.003], [9.653, 10.302, 22.509], [3.149, 10.297, 24.1], [0.342, 8.468, 20.776], [6.752, 5.013, 19.013], [8.45, 0.591, 18.371], [4.261, 6.68, 20.422], [3.149, 6.797, 24.103], [5.815, 8.551, 23.002], [4.52, 10.327, 20.293], [7.521, 9.203, 16.703], [8.268, 5.213, 20.492], [5.511, 10.249, 16.368], [7.491, 7.273, 16.839], [8.049, 3.424, 18.782], [5.383, 7.427, 12.741], [6.912, 1.738, 19.157], [4.168, 2.664, 14.281], [3.105, 4.942, 20.825], [4.382, 8.158, 14.226], [7.493, 0.851, 15.233], [3.748, 9.374, 15.823], [0.233, 3.319, 15.026], [0.591, 6.538, 16.823], [3.275, 0.782, 13.791], [2.219, 0.348, 15.687], [1.874, 2.476, 15.088], [3.093, 8.922, 13.042], [1.283, 8.226, 16.926], [9.031, 0.382, 16.449], [2.206, 1.0, 17.448], [4.848, 6.098, 18.573], [5.663, 7.557, 15.892], [5.864, 1.99, 13.505], [0.338, 3.379, 18.927], [9.188, 6.961, 16.183], [2.441, 7.004, 19.664], [5.23, 8.485, 20.81], [6.604, 5.479, 16.9]]}, "structure_after_r2SCAN": {"cell_angstrom": [10.5, 10.5, 30.0], "elements": "O Si O O Si Si O O O O O Si O Si O Si O O Si O O O O Si Si O Si O Si O Si O O O Si Si O O Si O O O Si O Si O Si Si Si O O O Si Si O O O Si O O O O O O O Si O O O O O O O O O Hf Hf O O O O O O O O Hf O O O O O O O Hf O O O O O O Hf Hf O O O O Hf O Hf Hf O O O Hf Hf O O O O Hf O O O Hf O Hf O O O Hf Hf Hf O Hf O Hf O Hf Hf Hf Hf O O Hf Nb O O Zr Zr O Nb O O Nb Nb O Zr O O O Zr O O O O O O O O O", "tags": "10000011001001100010110110111100101010111001000100110000111000100000101021221112222212211222121221111221111112211112122111212222222222111122111111111111111111111111111111", "positions_angstrom": [[10.04, 9.02, 12.017], [5.124, 1.172, 6.495], [5.323, 3.706, 8.833], [8.865, 1.651, 6.197], [7.66, 2.62, 6.716], [10.136, 1.412, 7.168], [8.223, 9.871, 9.913], [1.342, 9.496, 10.263], [8.237, 4.099, 6.464], [4.528, 6.225, 8.839], [5.978, 10.031, 14.115], [8.641, 9.618, 8.324], [7.549, 8.554, 5.473], [2.894, 10.592, 12.446], [3.303, 3.211, 12.446], [0.167, 6.698, 8.859], [8.772, 8.165, 7.622], [3.753, 8.69, 9.3], [2.79, 9.938, 9.672], [9.89, 0.076, 8.046], [9.74, 3.79, 10.676], [7.884, 0.589, 12.398], [0.75, 8.021, 8.062], [9.454, 7.531, 11.667], [6.863, 0.863, 13.66], [2.434, 0.303, 8.358], [6.383, 8.09, 11.494], [7.882, 7.703, 11.885], [2.426, 3.755, 11.246], [3.376, 4.523, 10.24], [5.025, 7.752, 8.883], [9.002, 6.321, 5.654], [6.437, 1.544, 10.412], [10.246, 2.674, 8.196], [0.343, 10.263, 11.296], [6.013, 2.256, 9.029], [1.288, 0.378, 12.464], [3.163, 4.462, 7.435], [0.011, 2.55, 9.89], [1.356, 4.831, 11.836], [6.073, 9.675, 11.376], [3.552, 1.296, 6.114], [1.809, 5.321, 7.133], [0.644, 5.262, 15.411], [9.44, 5.14, 6.682], [1.423, 5.681, 8.686], [2.34, 0.419, 6.748], [10.273, 4.609, 12.014], [8.935, 7.883, 6.014], [7.305, 10.165, 7.6], [3.447, 0.282, 10.922], [10.04, 3.609, 13.288], [4.047, 4.688, 8.827], [1.264, 8.144, 6.513], [5.156, 1.198, 8.132], [0.493, 4.634, 6.412], [6.196, 7.627, 9.969], [7.226, 0.222, 10.94], [10.132, 1.078, 10.568], [9.471, 5.82, 8.16], [0.996, 1.225, 6.343], [10.416, 8.448, 5.61], [9.719, 6.094, 12.415], [2.024, 6.709, 6.267], [6.22, 2.295, 6.004], [6.49, 9.203, 6.552], [7.465, 2.416, 8.32], [5.609, 8.139, 7.407], [10.055, 7.22, 10.211], [2.268, 9.375, 6.226], [1.58, 2.712, 10.292], [5.518, 10.246, 5.817], [4.739, 5.396, 24.221], [4.8, 1.633, 15.793], [7.223, 10.645, 22.454], [8.698, 3.646, 23.841], [9.543, 7.307, 20.16], [0.341, 6.911, 18.368], [2.526, 5.962, 17.121], [1.973, 3.642, 22.455], [4.741, 8.894, 24.218], [7.22, 3.647, 22.458], [9.946, 3.654, 22.253], [4.741, 1.895, 24.218], [0.588, 10.682, 18.673], [6.108, 5.396, 22.748], [4.699, 10.648, 22.261], [5.93, 5.424, 20.577], [9.794, 2.567, 16.083], [1.974, 7.142, 22.457], [2.299, 1.89, 24.268], [9.993, 1.898, 24.207], [8.094, 7.213, 18.384], [0.86, 5.393, 22.74], [3.284, 9.931, 19.132], [7.553, 8.897, 24.269], [2.298, 5.39, 24.27], [8.561, 1.968, 20.452], [0.585, 5.44, 20.614], [3.439, 1.801, 20.246], [1.891, 2.02, 18.953], [0.863, 8.892, 22.738], [4.695, 7.148, 22.263], [4.67, 4.473, 15.257], [8.622, 9.041, 20.237], [3.109, 3.698, 18.656], [2.004, 5.354, 19.122], [0.597, 1.925, 20.608], [4.723, 6.049, 16.331], [0.864, 1.892, 22.737], [7.554, 1.895, 24.268], [5.844, 0.511, 18.292], [3.556, 7.01, 14.874], [9.66, 10.736, 20.115], [4.501, 3.595, 20.136], [2.299, 8.894, 24.269], [0.379, 10.583, 15.424], [7.222, 7.145, 22.459], [1.976, 10.643, 22.452], [1.698, 8.962, 18.769], [5.939, 1.905, 20.599], [5.851, 3.632, 18.621], [9.992, 5.398, 24.214], [9.729, 3.75, 20.128], [9.994, 8.894, 24.209], [8.699, 7.144, 23.842], [4.694, 3.651, 22.263], [9.946, 7.147, 22.253], [7.552, 5.395, 24.271], [3.444, 3.642, 23.847], [8.7, 10.644, 23.839], [6.111, 1.895, 22.747], [9.949, 10.646, 22.253], [3.446, 10.642, 23.844], [0.641, 8.789, 20.52], [7.068, 5.327, 18.782], [8.654, 0.798, 18.192], [4.562, 7.03, 20.169], [3.445, 7.142, 23.847], [6.112, 8.896, 22.746], [4.802, 10.671, 20.075], [7.684, 9.396, 16.497], [8.566, 5.526, 20.259], [5.711, 10.525, 16.24], [7.776, 7.473, 16.555], [8.362, 3.73, 18.55], [5.436, 7.497, 12.658], [7.205, 2.068, 18.935], [4.32, 2.842, 14.166], [3.404, 5.284, 20.56], [4.545, 8.343, 14.14], [7.612, 1.088, 15.115], [3.999, 9.578, 15.763], [0.4, 3.485, 14.975], [0.916, 6.866, 16.549], [3.433, 0.916, 13.703], [2.361, 0.458, 15.536], [2.025, 2.621, 14.969], [3.194, 9.074, 12.996], [1.608, 8.58, 16.671], [9.195, 0.562, 16.274], [2.456, 1.222, 17.244], [5.187, 6.451, 18.338], [5.907, 7.675, 15.608], [5.996, 2.168, 13.326], [0.646, 3.699, 18.687], [9.522, 7.293, 15.928], [2.753, 7.345, 19.4], [5.526, 8.83, 20.562], [6.922, 5.698, 16.674]]}, "run_times": ["melt and quench of 2 cells with the learned potential PET-MAD, 64 runs (170 atoms): 2,002 to 7,638 s each on 4 vCPUs (AMD EPYC, Intel Xeon).", "r²SCAN relaxation, 128 runs (170 atoms): 120 to 1,322 s each on 16 vCPUs (AMD EPYC, Intel Xeon).", "HSE06 single point, 4 runs (170 atoms): 693 to 792 s each on 16 vCPUs (AMD EPYC)."]}